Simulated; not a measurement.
{"formula": "Rh2NiSb", "space_group": "I4/mmm", "property": "plasma frequency and Fermi velocity", "method": {"name": "r²SCAN", "program": "The DFT code and BoltzTraP2 26.3.1", "known_error": "In our tests on 28 metals, its plasma frequencies missed the measured ones by 13% in the median and were mostly too high, most of all in the magnets Fe and FeSn, at 1.7 and 2.6 times the measured."}, "notes": ["BoltzTraP2 interpolated the bands from 2682 irreducible k-points. The sums over the Fermi surface are at 300 K, without spin–orbit coupling, averaged over magnetic domains. The plasma frequency is Drude's, unscreened. All electrons are taken to have one mean free path λ, which isn't calculated. Correlations that make electrons heavier are left out.", "These are the figures of the magnetic order that is given, and can change much with that order.", "The remaining notes are on the crystal's structure and ground state.", "r²SCAN can give a metal moments that are too large, or that the real one lacks, and can choose the wrong order."], "caution": "The crystal's structure or ground state is in some doubt; see the notes after the results.", "values": {"plasma_frequency_eV": 3.01, "rms_fermi_velocity_1e5_m_per_s": 2.67, "resistivity_times_mean_free_path_1e-16_ohm_m2": 17.8, "lowest_plasma_frequency_eV": 2.7, "highest_plasma_frequency_eV": 3.55, "resistivity_times_mean_free_path_along_best_axis_1e-16_ohm_m2": 15.4, "resistivity_times_mean_free_path_along_worst_axis_1e-16_ohm_m2": 19.3}, "structure": {"cell": {"a": 4.034, "c": 7.087}, "sites": [["Rh", "4d", 0, 0.5, 0.25], ["Ni", "2a", 0, 0, 0], ["Sb", "2b", 0, 0, 0.5]], "relaxed_in": "r²SCAN", "starting_structure": "a calculated one from the Alexandria database"}, "ground_state": {"method": "r²SCAN", "program": "dft", "energy_above_hull_meV_per_atom": 23, "magnetic_order": "antiferromagnetic"}, "notes_on_the_results": {"notes": ["The plasma frequency is 2.70 eV in the ab plane and 3.55 along c, with a root mean square of 3.01. On their own k-mesh, these sums have 0.70 states per eV and atom at the Fermi level.", "The resistivity times λ is 19.3 × 10⁻¹⁶ Ω m² in the ab plane and 15.4 along c, with a harmonic mean of 17.8.", "The remaining notes are on the crystal's structure and ground state.", "In its magnetic order, a distortion strains the crystal by up to 0.2% and shifts atoms by up to 0.01 Å, which is averaged out in the structure that is given."]}, "run_times": {"this_property": ["r²SCAN single point with band energies, 19 runs (16 atoms, 1,152 k-points, spin-polarised): from 59 s (bands at 69 k-points) to 1.9 min (bands at 320 k-points) on 16 vCPUs (AMD EPYC), summing to 28 min.", "BoltzTraP2, band interpolation and Boltzmann transport, 5 runs (16 atoms, 26 bands): from 5 s (69 irreducible k-points) to 56 s (2,682 irreducible k-points) on 4 vCPUs (AMD EPYC), summing to 84 s.", "Together these used 7.7 vCPU-hours."]}}